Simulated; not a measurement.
{"formula": "LiPdIO6", "space_group": "P-31c", "property": "refractive index and optical absorption", "method": {"name": "r²SCAN by independent particles, moved to HSE06's gap, without excitons, local fields, phonons or spin–orbit coupling", "program": "dft", "known_error": "In our tests on 54 crystals with direct gaps over 1.2 eV, it missed the refractive index measured below the gap by 3% on average, while Abbe numbers were about a quarter too high, and absorption near the edge was often only half the measured."}, "notes": ["If p, d or f levels of I form a band edge, spin–orbit coupling mixes them, which can brighten a weak or forbidden transition, though not one that parity forbids.", "If this gap lies between the filled and the empty d levels of Pd, excitations within that shell can absorb light far below it.", "The onsets share the error of HSE06's gap. We have no test on such crystals, and in our tests on nine compounds of Pd, Pt or Ir without moments, none an oxide, fluoride or chloride, HSE06 missed the measured gap by 0.3 eV on average, either way.", "Coordinates of k are in the reciprocal axes of the conventional cell.", "The remaining notes are on the crystal's structure and ground state.", "In our tests on compounds of Rh, Ir, Pd, Pt or Au with oxygen or a halogen, the gap in r²SCAN was typically 30 to 50% narrower than HSE06's, which may itself be too wide."], "values": {"refractive_index_at_long_wavelengths": 2.24, "electronic_permittivity": 5.01, "refractive_index_at_589_nm": 2.35, "refractive_index_at_589_nm_by_polarisation": {"across c": 2.47, "along c": 2.09}, "birefringence_at_long_wavelengths": 0.318, "birefringence_at_589_nm": 0.385, "abbe_number": 14, "onset_of_direct_absorption_at_1_per_μm_eV": 3.44, "onset_above_band_gap_eV": 0.06, "onset_of_direct_absorption_at_10_per_μm_eV": 3.72, "direct_absorption_at_589_nm_per_μm": 0, "efficiency_of_an_ideal_solar_cell_0.5_μm_thick_by_direct_absorption_percent": 1.5}, "structure": {"cell": {"a": 5.088, "c": 9.332}, "sites": [["Li", "2b", 0, 0, 0], ["Pd", "2c", "1/3", "2/3", 0.25], ["I", "2d", "2/3", "1/3", 0.25], ["O", "12i", 0.0146, 0.3667, 0.6368]], "relaxed_in": "r²SCAN", "starting_structure": "a calculated one from the Alexandria database"}, "ground_state": {"method": "r²SCAN", "program": "dft", "energy_above_hull_meV_per_atom": 13, "magnetic_order": "none"}, "notes_on_the_results": {"notes": ["Every transition is moved up by 1.33 eV, which makes the least direct gap 3.41 eV, as in HSE06. The band gap in HSE06 is 3.39 eV, and without phonons nothing is absorbed between the two.", "The transition across r²SCAN's least direct gap, at a point near k = (0.25, 0.25, 0.5), is weak: its Kane energy 2|p|²/m is 0.02 eV, as a mean over polarisations. The first transition at that point whose mean Kane energy is 1 eV or more lies 2.63 eV higher.", "The polarisations' onsets lie close together: their spread, from where one reaches 1 per μm to where all do, is 0.02 eV.", "Up to 10 eV, the mean ε₂, smoothed by 0.1 eV, has peaks of 4.5 at 4.0 eV, 6.5 at 5.3 eV, 7.7 at 6.1 eV and 1.6 at 8.6 eV."]}, "run_times": {"this_property": ["HSE06 single point with band energies (18 atoms, 48 k-points, bands at 4 k-points): 29 s on 16 vCPUs (Intel Xeon).", "r²SCAN single point with independent-particle optics (18 atoms, 75 k-points, 133 bands, k·p interpolation between the k-points): 86 s on 4 vCPUs (Intel Xeon).", "r²SCAN single point with independent-particle optics (18 atoms, 75 k-points, 1 k-point for the optics, 35 empty bands): 25 s on 4 vCPUs (Intel Xeon).", "Together these used 15 vCPU-minutes."]}}